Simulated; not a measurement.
{"material": "amorphous SiO₂/largely crystalline HfO₂ with an oxide layer of 50% Mo and 50% Ti", "family": "dipole layers between amorphous silica and largely crystalline hafnia", "design": {"dopant": "Mo", "codopant": "Ti", "share": 50}, "added_cations_1e14_per_cm2": {"Mo": 3.63, "Ti": 3.63}, "method": "Learned potentials made this structure. NEP89 quenched the two films, and PET-MAD relaxed them, and then, with every mass set to 25 u, melted the middle of the stack at 5000 K, held it at 3200 K for 4.5 ps, cooled it to 1400 K in 9 ps and then to 100 K, and relaxed it. r²SCAN at 500 eV (PAW, Γ point, dipole correction) then relaxed it for up to 12 steps, towards 0.12 eV/Å. Atoms tagged 0 stayed where the potentials put them, and those tagged 2 moved as one body. The undoped stacks' and crystalline oxides' values were calculated beforehand in the DFT code, with the same PAW files. A threshold shift is the vacuum step of a blank, which is the same stack with a layer of HfO₂, less this stack's.", "check_against_measurements": "This method missed its check: for six elements, differences between mean shifts were 0.32 V off, where 0.25 was allowed and predicting no change gives 0.44. That supports a large change's direction, and not its size. The other quantities are unchecked. No measured shift was compared for Mo. Measured with Ti alone, in other stacks: about +0.25 V for 1 nm of its oxide (Maeng et al., Applied Physics Letters 96, 082905, 2010).", "limits": "There is no silicon channel, gate metal or fixed charge, and the layer was put at the interface by hand. The potentials have no explicit long-range electrostatics. PET-MAD's energies favour large dipoles more than r²SCAN's do, so it probably exaggerates differences between layers. The slab's free faces can set its gap. The melt's height is fixed by an assumed volume for each oxide, which the added thickness mostly repeats.", "note": "This is one small glass. Its step scatters from glass to glass by 0.6 to 1.2 V, depending on the layer, so only the mean of many is a prediction. A state's shares are as the DFT code divides it among the atoms, and another division would give other shares.", "zero_of_the_shifts": "The blank only adds HfO₂ to HfO₂, which should shift nothing, yet its vacuum step lies 0.26 ± 0.05 V from that of the stack with no layer, for an unknown cause. So the zero of these shifts is unsure by about that much, and those from the blank were mostly more negative than the measured ones.", "threshold_shift_of_all_cells_V": {"mean": -0.268, "standard_error": 0.067, "cells": 127, "mean_from_the_stack_with_no_layer": -0.002}, "r2SCAN": {"vacuum_step_hafnia_less_silica_eV": -1.642, "slab_gap_eV": 2.81, "highest_filled_state_shares": {"O": 0.96, "Si": 0.0, "Hf": 0.03, "Ti": 0.01, "Mo": 0.0}, "lowest_empty_state_shares": {"O": 0.32, "Si": 0.02, "Hf": 0.01, "Ti": 0.05, "Mo": 0.6}, "threshold_shift_V": 0.053, "largest_force_left_eV_per_angstrom": 0.116, "dopants": {"Mo": {"effective_coordination_number": 4.1, "oxygen_bond_angstrom": 1.788, "share_of_its_oxygens_on_Si": 0.11, "share_of_its_oxygens_on_Hf": 0.5}, "Ti": {"effective_coordination_number": 4.84, "oxygen_bond_angstrom": 1.895, "share_of_its_oxygens_on_Si": 0.2, "share_of_its_oxygens_on_Hf": 0.55}}, "Si_O_Si_bridges": 45, "oxygens_on_one_Si": 6, "O_O_bonds": 0}, "structure_from_the_learned_potentials": {"cell_angstrom": [10.5, 10.5, 30.0], "elements": "O Si O O Si O O O O O O O Si Si O O Si Si O O Si O O O O O O Si Si O Si Si O Si Si Si O Si O O O Si Si O O O O O Si Si O O Si Si O O O O O O Si O O O O Si O O O O Si O O O O Hf O O Hf O O O O O O O Hf O O O O O O Hf O O O O Hf O O O Hf Hf O O Hf Hf O O O O O O O O Hf O Hf O Hf Hf O Hf O Hf O Hf O Hf Hf O Hf O O Hf O Hf Hf O O Hf O Hf Ti O O Ti O Ti O O O Mo O O O O Mo O O O Ti Mo O O O O Mo O O O", "tags": "1110101000100111000001001001111110110001010111110001001000010100101100101222221122111122212121221122121111222111111212221222212121112121222112111111111111111111111111111111", "positions_angstrom": [[2.152, 5.062, 9.979], [1.365, 9.727, 13.315], [10.035, 3.953, 12.655], [10.174, 3.996, 5.27], [4.542, 2.242, 11.189], [6.128, 1.006, 5.748], [5.767, 1.657, 10.288], [4.032, 7.667, 8.371], [0.287, 7.834, 7.586], [8.171, 8.088, 7.935], [4.001, 1.038, 12.097], [9.475, 1.37, 5.661], [5.433, 10.312, 6.642], [3.445, 4.24, 9.536], [9.885, 8.48, 9.914], [10.35, 0.526, 10.647], [9.619, 8.668, 8.336], [2.504, 10.096, 6.904], [2.319, 4.42, 5.648], [2.261, 8.677, 6.102], [0.765, 8.012, 6.041], [6.987, 7.087, 10.04], [1.303, 0.606, 6.531], [10.314, 9.224, 5.431], [8.429, 10.018, 11.564], [5.412, 8.695, 6.324], [7.575, 3.194, 5.572], [2.122, 6.255, 11.059], [4.117, 9.924, 12.022], [4.767, 5.016, 10.1], [7.325, 6.719, 11.598], [8.778, 0.991, 10.851], [10.112, 4.24, 9.943], [4.936, 7.294, 7.067], [4.758, 5.126, 11.733], [9.991, 4.986, 11.403], [6.409, 2.52, 7.874], [6.594, 1.3, 8.935], [6.242, 6.45, 7.514], [3.412, 2.738, 10.128], [8.523, 5.543, 8.494], [9.953, 9.497, 11.156], [10.264, 0.127, 6.315], [8.109, 1.153, 9.407], [0.65, 6.096, 11.692], [2.874, 9.343, 12.899], [6.046, 5.927, 12.251], [5.532, 9.434, 12.574], [9.132, 2.937, 5.978], [0.816, 5.0, 5.902], [6.099, 10.469, 8.125], [2.249, 7.679, 10.285], [6.217, 2.586, 6.249], [9.75, 4.507, 8.368], [0.357, 8.912, 12.333], [9.269, 3.171, 7.582], [0.504, 5.069, 7.5], [4.152, 6.164, 6.191], [0.719, 6.55, 5.338], [4.1, 9.42, 10.485], [3.755, 4.588, 6.421], [3.37, 5.94, 12.092], [2.544, 9.824, 8.496], [3.454, 4.271, 7.985], [0.959, 9.463, 14.883], [7.463, 6.754, 8.507], [4.844, 3.538, 12.168], [8.347, 2.162, 11.827], [3.888, 0.28, 6.501], [4.923, 3.544, 5.923], [3.22, 8.633, 9.395], [9.679, 10.195, 7.778], [3.951, 7.72, 21.047], [2.802, 2.47, 22.71], [0.076, 2.462, 22.905], [4.206, 7.712, 23.2], [2.834, 0.714, 24.661], [8.086, 0.714, 24.661], [0.108, 0.913, 18.933], [7.489, 6.459, 15.431], [0.07, 5.959, 22.909], [8.08, 4.213, 24.676], [0.731, 7.75, 17.59], [6.145, 9.326, 20.281], [4.071, 0.661, 21.062], [1.985, 1.03, 18.009], [9.453, 4.209, 23.2], [2.83, 4.211, 24.671], [0.395, 0.707, 24.72], [7.676, 7.874, 12.667], [2.794, 5.956, 22.713], [0.302, 4.591, 17.301], [8.043, 5.957, 22.715], [10.067, 8.702, 16.288], [8.053, 2.473, 22.715], [0.077, 9.457, 22.901], [6.394, 6.717, 19.971], [9.084, 5.751, 19.041], [1.544, 2.462, 24.292], [8.083, 7.71, 24.666], [1.216, 2.993, 19.568], [5.642, 7.717, 24.73], [5.168, 7.889, 19.098], [10.28, 7.459, 19.261], [9.192, 0.784, 21.122], [6.801, 4.005, 20.527], [4.206, 4.213, 23.2], [6.795, 2.465, 24.297], [5.323, 9.461, 22.908], [7.315, 0.559, 13.824], [9.412, 4.137, 21.04], [6.183, 9.431, 17.8], [8.948, 7.726, 20.98], [3.526, 4.243, 21.024], [4.108, 2.151, 19.035], [0.392, 7.71, 24.725], [8.068, 2.536, 20.563], [5.646, 0.713, 24.723], [9.458, 7.708, 23.197], [5.639, 4.213, 24.729], [8.093, 9.628, 20.574], [4.212, 0.715, 23.196], [2.831, 7.71, 24.668], [6.79, 5.962, 24.3], [5.327, 2.466, 22.907], [7.834, 5.693, 20.624], [5.319, 5.965, 22.914], [2.646, 9.478, 20.65], [2.8, 9.46, 22.712], [2.737, 6.084, 20.567], [4.253, 5.572, 16.984], [2.233, 1.796, 15.583], [1.543, 9.457, 24.292], [3.756, 9.462, 18.993], [8.052, 9.46, 22.713], [2.832, 2.366, 20.568], [0.389, 4.209, 24.726], [9.463, 0.709, 23.195], [6.793, 9.462, 24.294], [7.068, 1.042, 19.669], [4.9, 5.501, 14.863], [1.539, 5.957, 24.297], [5.615, 7.07, 17.216], [5.272, 0.417, 19.085], [0.604, 1.008, 15.165], [1.462, 0.59, 20.478], [9.326, 2.524, 18.909], [10.385, 4.241, 19.142], [10.383, 0.245, 16.844], [8.841, 2.862, 13.428], [3.762, 6.26, 18.834], [1.012, 0.805, 13.347], [4.692, 0.997, 16.937], [3.23, 1.937, 17.12], [8.56, 5.699, 11.511], [7.429, 3.837, 14.126], [0.976, 5.645, 19.741], [9.703, 2.093, 14.811], [6.563, 5.023, 15.21], [10.348, 6.836, 15.252], [3.369, 3.737, 17.085], [8.348, 9.003, 15.17], [6.986, 8.305, 16.606], [7.021, 9.377, 13.74], [2.607, 6.336, 16.195], [1.396, 7.941, 20.473], [8.559, 8.049, 17.552], [5.904, 8.901, 15.047], [0.959, 5.616, 15.919], [6.17, 4.396, 16.809], [1.233, 4.512, 14.689], [9.73, 9.602, 19.278]]}, "structure_after_r2SCAN": {"cell_angstrom": [10.5, 10.5, 30.0], "elements": "O Si O O Si O O O O O O O Si Si O O Si Si O O Si O O O O O O Si Si O Si Si O Si Si Si O Si O O O Si Si O O O O O Si Si O O Si Si O O O O O O Si O O O O Si O O O O Si O O O O Hf O O Hf O O O O O O O Hf O O O O O O Hf O O O O Hf O O O Hf Hf O O Hf Hf O O O O O O O O Hf O Hf O Hf Hf O Hf O Hf O Hf O Hf Hf O Hf O O Hf O Hf Hf O O Hf O Hf Ti O O Ti O Ti O O O Mo O O O O Mo O O O Ti Mo O O O O Mo O O O", "tags": "1110101000100111000001001001111110110001010111110001001000010100101100101222221122111122212121221122121111222111111212221222212121112121222112111111111111111111111111111111", "positions_angstrom": [[2.195, 5.101, 9.968], [1.489, 9.696, 13.274], [10.235, 3.938, 12.632], [10.174, 3.996, 5.27], [4.556, 2.244, 11.199], [6.128, 1.006, 5.748], [5.777, 1.675, 10.287], [4.032, 7.667, 8.371], [0.287, 7.834, 7.586], [8.171, 8.088, 7.935], [4.059, 1.016, 12.102], [9.475, 1.37, 5.661], [5.433, 10.312, 6.642], [3.465, 4.239, 9.537], [9.906, 8.469, 9.909], [10.392, 0.525, 10.615], [9.619, 8.668, 8.336], [2.504, 10.096, 6.904], [2.319, 4.42, 5.648], [2.261, 8.677, 6.102], [0.765, 8.012, 6.041], [7.028, 7.066, 10.056], [1.303, 0.606, 6.531], [10.314, 9.224, 5.431], [8.481, 10.006, 11.551], [5.412, 8.695, 6.324], [7.575, 3.194, 5.572], [2.168, 6.284, 11.054], [4.228, 9.907, 12.005], [4.8, 4.991, 10.103], [7.385, 6.661, 11.598], [8.822, 0.982, 10.848], [10.152, 4.237, 9.93], [4.936, 7.294, 7.067], [4.795, 5.112, 11.736], [10.066, 4.979, 11.391], [6.409, 2.52, 7.874], [6.594, 1.3, 8.935], [6.242, 6.45, 7.514], [3.411, 2.746, 10.155], [8.523, 5.543, 8.494], [10.006, 9.502, 11.133], [10.264, 0.127, 6.315], [8.108, 1.162, 9.427], [0.682, 6.135, 11.66], [2.989, 9.281, 12.856], [6.094, 5.898, 12.245], [5.647, 9.454, 12.596], [9.132, 2.937, 5.978], [0.816, 5.0, 5.902], [6.099, 10.469, 8.125], [2.29, 7.721, 10.308], [6.217, 2.586, 6.249], [9.75, 4.507, 8.368], [0.437, 8.939, 12.298], [9.269, 3.171, 7.582], [0.504, 5.069, 7.5], [4.152, 6.164, 6.191], [0.719, 6.55, 5.338], [4.198, 9.418, 10.46], [3.755, 4.588, 6.421], [3.417, 5.95, 12.083], [2.544, 9.824, 8.496], [3.454, 4.271, 7.985], [1.11, 9.41, 14.838], [7.463, 6.754, 8.507], [4.866, 3.53, 12.184], [8.483, 2.135, 11.878], [3.888, 0.28, 6.501], [4.923, 3.544, 5.923], [3.255, 8.654, 9.397], [9.679, 10.195, 7.778], [4.294, 7.621, 21.087], [3.14, 2.373, 22.752], [0.415, 2.365, 22.946], [4.545, 7.615, 23.242], [3.173, 0.616, 24.703], [8.424, 0.617, 24.703], [0.446, 0.811, 18.941], [7.779, 6.359, 15.45], [0.408, 5.862, 22.951], [8.418, 4.116, 24.717], [0.986, 7.655, 17.581], [6.497, 9.234, 20.279], [4.411, 0.569, 21.11], [2.299, 0.893, 18.014], [9.792, 4.112, 23.242], [3.169, 4.114, 24.712], [0.734, 0.61, 24.761], [7.767, 7.823, 12.652], [3.132, 5.859, 22.755], [0.596, 4.543, 17.346], [8.382, 5.859, 22.756], [10.294, 8.613, 16.291], [8.391, 2.375, 22.756], [0.415, 9.36, 22.943], [6.732, 6.633, 20.031], [9.421, 5.664, 19.091], [1.882, 2.364, 24.334], [8.421, 7.613, 24.707], [1.575, 2.91, 19.58], [5.98, 7.619, 24.772], [5.499, 7.777, 19.123], [10.64, 7.361, 19.306], [9.534, 0.683, 21.162], [7.155, 3.905, 20.566], [4.545, 4.116, 23.241], [7.133, 2.368, 24.339], [5.661, 9.364, 22.95], [7.486, 0.455, 13.93], [9.762, 4.033, 21.077], [6.487, 9.334, 17.799], [9.298, 7.633, 21.018], [3.872, 4.141, 21.062], [4.416, 2.012, 19.033], [0.73, 7.613, 24.767], [8.415, 2.428, 20.6], [5.984, 0.616, 24.764], [9.796, 7.611, 23.239], [5.978, 4.116, 24.77], [8.437, 9.529, 20.609], [4.55, 0.618, 23.238], [3.169, 7.612, 24.709], [7.128, 5.865, 24.342], [5.666, 2.368, 22.949], [8.168, 5.595, 20.665], [5.658, 5.867, 22.956], [3.006, 9.394, 20.692], [3.139, 9.363, 22.754], [3.082, 5.98, 20.609], [4.547, 5.454, 17.024], [2.512, 1.673, 15.592], [1.881, 9.36, 24.334], [4.109, 9.367, 19.036], [8.391, 9.363, 22.754], [3.181, 2.267, 20.586], [0.727, 4.111, 24.768], [9.802, 0.612, 23.236], [7.131, 9.364, 24.336], [7.411, 0.946, 19.706], [5.185, 5.396, 14.914], [1.877, 5.86, 24.338], [5.905, 6.957, 17.248], [5.629, 0.31, 19.067], [0.84, 0.958, 15.178], [1.808, 0.493, 20.487], [9.678, 2.429, 18.946], [10.717, 4.148, 19.18], [10.659, 0.152, 16.856], [9.111, 2.818, 13.442], [4.082, 6.142, 18.874], [1.195, 0.784, 13.341], [4.993, 0.869, 16.909], [3.536, 1.804, 17.111], [8.602, 5.618, 11.536], [7.675, 3.741, 14.146], [1.311, 5.552, 19.806], [9.953, 2.071, 14.867], [6.848, 4.919, 15.262], [10.636, 6.777, 15.252], [3.705, 3.604, 17.088], [8.54, 8.894, 15.173], [7.262, 8.196, 16.589], [7.133, 9.296, 13.762], [2.906, 6.223, 16.228], [1.755, 7.86, 20.482], [8.81, 7.95, 17.554], [6.065, 8.757, 15.068], [1.237, 5.561, 15.952], [6.48, 4.293, 16.868], [1.459, 4.422, 14.741], [10.062, 9.501, 19.297]]}, "run_times": ["melt and quench of 2 cells with the learned potential PET-MAD, 64 runs (172 atoms): 2,129 to 6,232 s each on 4 vCPUs (AMD EPYC, Intel Xeon).", "r²SCAN relaxation, 128 runs (172 atoms): 163 to 1,168 s each on 16 vCPUs (AMD EPYC, Intel Xeon).", "HSE06 single point, 4 runs (172 atoms): 788 to 1,011 s each on 16 vCPUs (AMD EPYC)."]}